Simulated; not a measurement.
{"formula": "PdPtAuIn", "space_group": "Pmmm", "property": "Mössbauer parameters", "of": {"nucleus": "197Au"}, "method": {"name": "r²SCAN", "program": "dft", "known_error": "Those of linear gold(I) were 11 to 38% too small, and those of square-planar gold(III) up to 1.9 mm/s off, most of all where the measured one is near zero."}, "notes": ["Spin–orbit coupling is left out, which can move the gradients at and beside Pt, Au and In. In our tests it moved some heavy elements' by next to nothing, and Bi's in Bi₂Se₃ by over half."], "values": {"sites": {"Au": {"isomer_shift_mm_per_s": null, "quadrupole_splitting_mm_per_s": -1.7, "Vzz_1e21_V_per_m2": -15.5, "asymmetry": 0.46, "Vzz_axis": "along a"}}}, "structure": {"cell": {"a": 3.884, "b": 4.135, "c": 4.154}, "sites": [["Pd", "1a", 0, 0, 0], ["Pt", "1g", 0, 0.5, 0.5], ["Au", "1f", 0.5, 0.5, 0], ["In", "1d", 0.5, 0, 0.5]], "relaxed_in": "r²SCAN", "starting_structure": "a calculated one from the Alexandria database"}, "ground_state": {"method": "r²SCAN", "program": "dft", "energy_above_hull_meV_per_atom": 0, "magnetic_order": "none"}, "notes_on_the_results": {"notes": ["The parameters are for atoms at rest. Velocities are for the γ ray of 77.3 keV. The splitting has the sign of eQVzz, for the ground level's tabulated quadrupole moment Q of +547 mb (Stone, IAEA, INDC(NDS)-0833, 2021).", "At Au the isomer shift comes out as +0.63 mm/s.", "By Löwdin's projections in the DFT code, Au's d orbitals hold 9.66 electrons, and dxy + dx²−y² − (dxz + dyz)/2 − dz² is −0.02, with z along the axis of Vzz. These counts move charge from anions to cations, so they compare only between sites with like neighbours, and to about 0.03 electron. A positive imbalance makes Vzz more positive, but uneven p orbitals, which aren't counted, often outweigh it.", "The isomer shift is against a source in Pt, from the density at the nucleus by a straight line that is fitted to the measured shifts of 12 sites. It misses those by nearly a fifth of their range, so the shift isn't given as a value."]}, "run_times": {"this_property": ["r²SCAN single point with electric field gradients (4 atoms, 14,440 k-points): 3.7 min on 4 vCPUs (Intel Xeon).", "r²SCAN single point with electric field gradients on a coarser k-mesh as a check (4 atoms, 5,880 k-points): 60 s on 4 vCPUs (Intel Xeon).", "r²SCAN single point (4 atoms, 3,168 k-points): 37 s on 4 vCPUs (AMD EPYC).", "Together these used 21 vCPU-minutes."]}}